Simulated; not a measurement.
{"formula": "Ho2Te4O11", "space_group": "C2/c", "property": "orbital make-up of the electronic states", "method": {"name": "r²SCAN, with Löwdin's projections of the states", "program": "our DFT code", "known_error": "In our tests on 61 crystals, our DFT code and VASP agreed within 0.05 eV on a centre and 1 point on a share nine times in ten, but another choice of orbitals often changes a share by 10 to 60% of itself, and typically moves a centre by 0.1 eV, or by 0.3 for an early metal's d and 0.7 for a metal's p."}, "notes": ["Our DFT code projects the states on free atoms' orbitals, made orthogonal by Löwdin's method, and our own script averages over energy, so counts and shares are approximate.", "A shell's centre is the mean energy of the middle 80% of its filled states, over all its element's atoms, and its marks are the means around their 10% and 90% points. Its count includes its share of the bonds, so a formally empty shell has one too.", "What a shell has below the lowest energy that is counted, as in the 2s bands of N, O and F, is left out, so its count can be short.", "Energies are from the valence-band top, and states are counted down to −12 eV, or −17 for Te 5s. A shell may have gaps between its marks, so its centre is a mean and needn't be a level. Weight in a distant band can pull a mark far out, and the centre too.", "The shares of the highest filled and the lowest empty state are means over any states that are degenerate with them. Those within 0.3 eV can differ, since a flatter band nearby can outweigh that state.", "The rest of the states lies in shells that aren't named, such as most elements' outer s, or in no orbital, as between the atoms. Most metals' empty p shells aren't projected on, so their neighbours' counts and shares take in part of that weight.", "The d shell of Ho is wide enough to take in part of the neighbours' states, so its weight in the filled states can be too high.", "These states are calculated without spin–orbit coupling, which would split Te 5p.", "The remaining notes are on the crystal's structure and ground state.", "Ho is calculated as trivalent, with its 4f electrons held in the core, so their moment and levels are left out. Its PAW file is pslibrary's, regenerated with an added f projector that was set by agreement with VASP.", "The gap in r²SCAN is usually too narrow, but the 4f levels that are left out, above all Pr's and Tb's, can really lie inside a wide gap, and make the real one narrower still.", "The ground state's values with spin–orbit coupling are our DFT code's without it, plus the changes that VASP finds in r²SCAN, since our DFT code can't add it with our PAW files that hold 4f electrons in the core."], "structure": {"cell": {"a": 12.348, "b": 5.107, "c": 16.091, "beta": 105.7}, "sites": [["Ho", "8f", 0.1185, 0.2485, 0.0363], ["Te", "8f", 0.1213, 0.2202, 0.698], ["Te", "8f", 0.1285, 0.219, 0.3747], ["O", "4e", 0, 0.6513, 0.25], ["O", "8f", 0.0236, 0.0806, 0.5949], ["O", "8f", 0.0702, 0.3914, 0.4557], ["O", "8f", 0.1467, 0.4433, 0.1664], ["O", "8f", 0.208, 0.0461, 0.947], ["O", "8f", 0.2464, 0.0629, 0.6257]], "relaxed_in": "r²SCAN", "starting_structure": "a measured one from the Crystallography Open Database"}, "values": {"filled_shells": {"Ho 5d": {"electrons_per_atom": 1.2, "centre_eV": -3.39, "lower_mark_eV": -6.2, "upper_mark_eV": -1.4}, "Te 5s": {"electrons_per_atom": 1.3, "centre_eV": -8.09, "lower_mark_eV": -10.5, "upper_mark_eV": -0.7}, "Te 5p": {"electrons_per_atom": 1.9, "centre_eV": -4.31, "lower_mark_eV": -6.2, "upper_mark_eV": -1.3}, "O 2p": {"electrons_per_atom": 5.0, "centre_eV": -2.66, "lower_mark_eV": -5.8, "upper_mark_eV": -0.9}}, "shares_within_0.3_eV_of_the_valence_band_top_percent": {"O 2p": 71, "Te 5s": 14, "Te 5p": 11, "Ho 5d": 2, "the rest": 3}, "shares_within_0.3_eV_of_the_conduction_band_bottom_percent": {"Te 5p": 51, "O 2p": 21, "Ho 5d": 7, "Te 5s": 4, "the rest": 16}, "shares_of_the_highest_filled_state_percent": {"O 2p": 73, "Te 5s": 14, "Te 5p": 10, "the rest": 2}, "shares_of_the_lowest_empty_state_percent": {"Te 5p": 49, "O 2p": 21, "Ho 5d": 8, "Te 5s": 7, "the rest": 15}}, "ground_state": {"method": "r²SCAN", "program": "our DFT code", "energy_above_hull_meV_per_atom": 0, "magnetic_order_without_4f_moments": "none"}, "run_times": {"this_property": ["Our DFT code, r²SCAN single point with density of states (34 atoms, 6×6×6 k-mesh, 12×12×12 k-mesh for the density of states): 3.6 min on 16 vCPUs (AMD EPYC)."]}}